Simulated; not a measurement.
{"formula": "Y2CuSn6", "space_group": "Cmmm", "property": "relaxed structure and formation energy", "method": {"name": "r²SCAN", "program": "dft", "known_error": "On alloys and other crystals with few anions or none in our tests, it missed measured formation enthalpies by 0.05 eV per atom and volumes by 1.5% on average. Its competing phases and elements may have used any of our builds. Put on one zero, their energies agreed within 0.13 meV per atom in nine of ten, but about one magnetic run in fifty ended in another state."}, "notes": ["A learned potential took the relaxation's first steps, and DFT finished it. No distortion of lower symmetry was looked for, except any that an order of spins or orbitals brings, so the crystal may be unstable against one.", "The values with spin–orbit coupling rest on a further run, with no atom moved. All the others leave it out.", "The hull is built from a list of measured and predicted phases of these elements, in the same method. Most of those were relaxed by a learned potential and then loosely by DFT, which in a few left the potential's cell as it was.", "In our tests the cohesive energies of 22 transition metals missed by 0.4 eV per atom on average, and a compound carries its elements' errors in proportion.", "The states at the Fermi level are averaged over about 0.1 eV.", "A label such as Sn1 counts that element's sites, in the structure's order.", "The formation energy is relative to hcp Y (ferromagnetic in r²SCAN, unlike the real metal; the moments lower that metal by about 40 meV per Y atom), fcc Cu and grey Sn.", "Our list of phases has no other structure of this formula, so none was compared.", "r²SCAN puts grey tin, the reference for Sn, about 0.1 eV per atom too far below white tin, the metal (against the real difference in Mehl et al., arXiv:2010.07168). So a metal's formation energy can be about 0.1 eV too high for each Sn atom, as our fit to measured intermetallics also finds, with a wide scatter. That changes its energy above the hull only where elemental Sn is a competing phase."], "values": {"formation_energy_eV_per_atom": -0.42, "energy_above_hull_meV_per_atom": 21, "cohesive_energy_eV_per_atom": 3.94, "band_gap_eV": 0.0, "states_at_fermi_level_per_eV_per_atom": 0.29, "unenhanced_sommerfeld_coefficient_mJ_per_K2_per_mol_of_atoms": 0.67, "density_g_per_cm3": 7.12, "volume_Å3_per_atom": 24.7, "magnetic_order": "none", "formation_energy_with_spin_orbit_eV_per_atom": -0.419, "band_gap_with_spin_orbit_eV": 0.0, "states_at_fermi_level_with_spin_orbit_per_eV_per_atom": 0.28, "dimensions_of_bonding": 3, "is_polar": false, "nearest_neighbours_Å": {"Cu–Sn": 2.72, "Sn–Sn": 2.95, "Y–Sn": 3.21}, "neighbours": {"Y": "10 Sn (4 at 3.21, 4 at 3.26 and 2 at 3.48 Å)", "Cu": "8 Sn (4 at 2.72 and 4 at 2.74 Å) [cube]", "Sn1": "2 Cu at 2.74 Å (110° apart), 5 Sn (1 at 3.13 and 4 at 3.14 Å) and 2 Y at 3.26 Å", "Sn2": "2 Cu at 2.72 Å (107° apart), 5 Sn (4 at 3.14 and 1 at 3.22 Å) and 2 Y at 3.26 Å", "Sn3": "2 Sn at 2.95 Å and 6 Y (4 at 3.21 and 2 at 3.48 Å)"}, "shortest_distances_of_other_pairs_Å": {"Y–Y": 3.99}, "lowest_mixture_of_other_formulas": [{"formula": "Y2Sn5", "space_group": "Pmmn", "share_of_atoms": 0.389, "formation_energy_eV_per_atom": -0.549, "structure_is_by_analogy": true}, {"formula": "YCuSn", "space_group": "F-43m", "share_of_atoms": 0.333, "formation_energy_eV_per_atom": -0.681, "structure_is_from": "our own calculations"}, {"formula": "Sn", "share_of_atoms": 0.278}], "energy_above_that_mixture_meV_per_atom": 21}, "structure": {"cell": {"a": 4.387, "b": 22.56, "c": 4.493}, "sites": [["Y", "4i", 0, 0.1761, 0], ["Cu", "2c", 0.5, 0, 0.5], ["Sn", "4i", 0, 0.4307, 0], ["Sn", "4j", 0, 0.0713, 0.5], ["Sn", "4j", 0, 0.2938, 0.5]], "relaxed_in": "r²SCAN", "before_relaxation": {"source": "a calculated one from the Open Quantum Materials Database", "space_group": "Cmmm", "cell": {"a": 4.44, "b": 22.509, "c": 4.511}, "sites": [["Y", "4i", 0, 0.1774, 0], ["Cu", "2c", 0.5, 0, 0.5], ["Sn", "4i", 0, 0.4289, 0], ["Sn", "4j", 0, 0.072, 0.5], ["Sn", "4j", 0, 0.2951, 0.5]]}}, "notes_on_the_results": {"notes": ["The relaxed crystal is itself among the listed phases, one from OQMD.", "No lower state came from starting with parallel spins."]}, "run_times": {"relaxation_and_ground_state": ["The learned potential PET-MAD, first guess at the structure, which DFT may not use (9 atoms): 11 s on 4 vCPUs (AMD EPYC).", "r²SCAN single point, 5 runs (9 atoms): from 12 s (160 k-points, light settings) to 25 s (432 k-points) on 4 vCPUs, summing to 85 s.", "r²SCAN relaxation, 2 runs (9 atoms): 15 s (160 k-points, 5 steps) and 24 s (432 k-points, 4 steps) on 4 vCPUs (Intel Xeon 6975P-C).", "r²SCAN single point with band energies (9 atoms, 243 k-points, bands at 198 k-points): 34 s on 4 vCPUs (Intel Xeon Platinum 8488C).", "r²SCAN single point with density of states (9 atoms, 100 k-points, 800-point k-mesh for the density of states): 14 s on 4 vCPUs (AMD EPYC 9R45).", "r²SCAN+SOC single point with density of states (9 atoms, 100 k-points, 800-point k-mesh for the density of states): 2.6 min on 4 vCPUs (Intel Xeon Platinum 8488C).", "Together these used 22 vCPU-minutes."]}}